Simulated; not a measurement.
{"formula": "FeSi2", "space_group": "Cmce", "property": "quasiparticle band gap", "method": {"name": "G₀W₀ from r²SCAN, without phonons or spin–orbit coupling", "program": "dft", "known_error": "In our tests on nine compounds of Fe, Co, Ni, Ru or Pt without moments, whose gaps are under 3 eV, G₀W₀ from r²SCAN missed the measured gap by 0.25 eV on average, and was usually too wide."}, "notes": ["Those differ slightly, which adds to the error of any difference between the runs, and can by itself fail a check.", "If the gap lies between d levels of Fe, it is among the least sure in GW, and can change by over 0.5 eV with the functional that GW starts from.", "The quasiparticles' weights and the gaps between the same states are interpolated between the mesh's points, where other states can leak into them, and so are only rough.", "The DFT code gives the quasiparticle levels, and our own scripts extrapolate them in plane waves and k-points and interpolate them onto a denser mesh of k-points.", "Coordinates of k are in the reciprocal axes of the conventional cell."], "values": {"band_gap_eV": 1.18, "gap_type": "indirect, but nearly direct", "valence_top_at": "near k = (0, 0, 0.33)", "conduction_bottom_at": "zone-boundary point k = (0, 0, 0.5)", "least_direct_gap_eV": 1.2, "least_direct_gap_at": "near k = (0.05, 0, 0.38)", "numerical_error_eV": 0.11, "quasiparticle_weight_at_valence_top": 0.72, "quasiparticle_weight_at_conduction_bottom": 0.7, "gap_between_the_same_states_in_r²SCAN_eV": 1.07, "gap_between_the_same_states_with_bare_exchange_eV": 7.4}, "measured": ["The measured band gap is about 0.814 eV, an indirect gap, less the exciton binding energy, at 4 K, by optical absorption, on a single crystal, taken here to be of the form with space group Cmce (Udono et al., arXiv:cond-mat/0405482, 2004).", "The measured least direct gap is 0.87 eV, at an unstated temperature, by optical transmittance and reflectance, on a polycrystalline film (Bost and Mahan, Journal of Applied Physics, 1985).", "A measured gap includes the effects of vibrations and of spin–orbit coupling, which usually narrow it, and an optical one is lower again by the exciton's binding. Where the gap is indirect, a value that isn't said to be direct or indirect may be the lowest direct gap.", "Measured: band gap 0.86 eV (β, 77 K, indirect, optical measurements).", "Measured: band gap 0.85 eV (β, direct, approximate).", "Measured: band gap 0.87 eV (β, pseudo-direct, approximate).", "Measured: smallest direct gap 0.85 eV (β, 298 K, optical measurements).", "Measured: smallest direct gap 0.85 eV (beta, optical).", "Measured: smallest direct gap 0.83 eV."], "structure": {"cell": {"a": 9.815, "b": 7.704, "c": 7.755}, "sites": [["Fe", "8d", 0.2168, 0, 0], ["Fe", "8f", 0, 0.1932, 0.1878], ["Si", "16g", 0.1267, 0.0444, 0.727], ["Si", "16g", 0.1282, 0.2265, 0.4506]], "relaxed_in": "r²SCAN", "starting_structure": "a measured one from the Crystallography Open Database"}, "ground_state": {"method": "r²SCAN", "program": "dft", "energy_above_hull_meV_per_atom": 0, "band_gap_eV": 0.95, "magnetic_order": "none"}, "notes_on_the_results": {"notes": ["At their nearest, the two edges' k-points lie 0.14 Å⁻¹ apart.", "Other k-points, in another valley or along a flat band, lie so near an edge in energy that whether the gap is direct is too close to tell. Taken at face value, the conduction band is about as high at a point near k = (0.43, 0, 0.38) as at the zone-boundary point k = (0, 0, 0.5).", "In r²SCAN the valence-band top lies elsewhere, at the zone-boundary point k = (1, 0, 0). G₀W₀ puts the band there 0.13 eV below its own top.", "On 192 k-points, with the screening and the empty bands cut off at 100 eV, G₀W₀'s gap is an unconverged 1.36 eV. Extrapolating the mesh, from 45 and 192 points, changes that by −0.01 eV. Extrapolating the basis, by runs with harder PAW files and cutoffs of up to 260 eV on a coarser mesh, and by a remainder that is fitted to higher cutoffs in small cells, changes it by −0.16 eV. An edge lies between the mesh's points, where the correction is interpolated. The numerical error is about ±0.11 eV, mostly from interpolating between the mesh's k-points.", " That shortfall comes from our incomplete basis and not from GW, since with the DFT code's basis correction, which these runs lack, it gives 1.0 eV. From HSE06 it gives 1.4 eV without that correction and 1.9 with it."]}, "run_times": {"this_property": ["G₀W₀@r²SCAN quasiparticle energies with their ground state, 2 runs (24 atoms, 762 bands, 100 eV screening cutoff): 26 s (3×3×3 k-mesh) and 46 s (45 k-points) on 16 vCPUs (AMD EPYC).", "G₀W₀@r²SCAN quasiparticle energies with their ground state (24 atoms, 2 k-points, 762 bands, 100 eV screening cutoff): 12 s on 4 vCPUs (AMD EPYC).", "G₀W₀@r²SCAN quasiparticle energies with their ground state (24 atoms, 192 k-points, 762 bands, 100 eV screening cutoff): 11 min on 60 vCPUs (Intel Xeon).", "G₀W₀@r²SCAN quasiparticle energies with their ground state, 2 runs (24 atoms, 2 k-points): 3.0 min (812 bands, 105 eV screening cutoff) and 5.4 min (1,507 bands, 165 eV screening cutoff) on 4 vCPUs (AMD EPYC).", "G₀W₀@r²SCAN quasiparticle energies with their ground state (24 atoms, 2 k-points, 2,887 bands, 260 eV screening cutoff): 5.6 min on 16 vCPUs (AMD EPYC).", "r²SCAN single point with band energies (24 atoms, 72 k-points, bands at 15 k-points): 18 s on 4 vCPUs (AMD EPYC).", "r²SCAN single point with band energies (24 atoms, 72 k-points, bands at 37 k-points): 10 s on 16 vCPUs (AMD EPYC).", "Together these used 14 vCPU-hours."]}}